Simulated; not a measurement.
{"material": "amorphous As₃₉Se₆₁", "nominal_atomic_percent": {"As": 39.0, "Se": 61.0}, "how_its_cells_were_made": "A learned potential (a NEP) cooled 6 melts of about 100 atoms (starting temperature 1200 K) at 0.7 K/ps, under 0.3 GPa, and another, PET-MAD, annealed them. VASP, in r²SCAN+rVV10 without spin, then relaxed each glass's atoms and volume at 0 K. The melts were cooled under a load, which was chosen to bring six trial glasses near their measured densities. So fast a quench leaves more disorder than a real glass has, and the composition may really crystallise or unmix.", "cell": "Number 5 of 6. One cell's values scatter about the glass's.", "atoms_in_the_cell": {"As": 38, "Se": 60}, "structure": {"method": "A learned potential's quench, last relaxed in r²SCAN+rVV10 by our DFT code.", "cubic_cell_side_angstrom": 14.177, "positions_angstrom": {"As": [[4.34, 7.18, 13.56], [6.63, 12.87, 7.34], [10.27, 1.04, 5.26], [14.18, 5.83, 8.13], [13.36, 11.61, 0.92], [10.97, 9.17, 10.33], [10.01, 5.53, 14.05], [6.69, 3.31, 13.7], [8.17, 11.55, 2.02], [5.31, 4.91, 2.64], [13.7, 11.21, 9.3], [1.01, 2.27, 8.47], [0.99, 0.18, 13.83], [13.72, 9.75, 3.75], [3.05, 6.94, 10.33], [7.5, 8.26, 3.89], [13.95, 4.54, 5.98], [2.3, 10.19, 11.64], [0.96, 6.61, 13.89], [11.0, 3.69, 3.14], [5.99, 3.39, 5.64], [5.98, 11.3, 3.34], [7.92, 2.0, 2.51], [9.54, 3.04, 12.02], [5.34, 11.49, 10.45], [1.98, 13.73, 10.37], [6.61, 4.36, 8.66], [11.57, 4.99, 10.2], [5.54, 9.84, 7.24], [10.25, 12.02, 6.4], [9.54, 8.82, 13.52], [13.91, 7.28, 3.92], [12.62, 8.53, 7.58], [1.19, 12.87, 3.36], [14.17, 3.46, 1.04], [11.93, 13.45, 12.37], [5.06, 10.84, 14.07], [3.36, 12.76, 6.42]], "Se": [[11.98, 3.44, 12.03], [12.89, 9.31, 1.5], [4.55, 12.6, 12.46], [4.59, 4.05, 0.52], [1.87, 6.83, 5.0], [5.5, 2.54, 11.73], [9.25, 9.6, 2.86], [4.54, 3.97, 7.43], [8.74, 1.93, 6.91], [14.12, 13.56, 9.02], [0.46, 11.56, 12.02], [3.08, 1.15, 8.82], [11.91, 2.98, 8.9], [11.37, 11.55, 9.89], [7.67, 4.42, 2.44], [1.4, 4.48, 9.5], [1.06, 13.09, 5.76], [1.08, 8.3, 10.66], [6.68, 0.95, 5.89], [9.07, 13.18, 4.63], [12.83, 0.68, 14.17], [10.08, 2.2, 1.46], [8.09, 7.04, 0.11], [1.74, 10.48, 3.11], [1.39, 2.79, 6.18], [5.57, 9.0, 2.72], [4.39, 14.02, 4.71], [4.61, 12.36, 1.7], [4.91, 7.48, 7.5], [4.47, 2.99, 3.86], [11.78, 3.63, 6.64], [8.78, 9.25, 11.22], [3.22, 10.88, 9.42], [13.23, 10.71, 6.82], [2.79, 5.57, 12.45], [7.56, 9.73, 5.85], [7.48, 10.98, 13.94], [11.27, 11.68, 13.91], [11.41, 5.71, 1.86], [9.59, 14.03, 12.44], [9.17, 5.01, 10.63], [1.52, 1.42, 11.85], [4.86, 8.21, 11.44], [12.14, 7.28, 5.55], [10.24, 8.52, 8.14], [1.51, 7.54, 7.2], [1.75, 1.86, 1.24], [3.75, 10.35, 5.73], [6.73, 1.16, 0.6], [2.42, 8.42, 0.3], [13.25, 2.8, 3.16], [7.08, 6.65, 8.08], [11.37, 7.21, 13.0], [9.36, 1.19, 10.52], [1.45, 5.33, 1.68], [5.82, 13.64, 9.48], [11.77, 13.89, 6.61], [5.56, 4.72, 10.83], [12.95, 12.73, 3.08], [8.76, 12.7, 8.27]]}}, "density": {"method": "The volume that VASP's r²SCAN+rVV10 gave after the learned potential's quench.", "known_error": "It was about 4% under the measured density in 32 chalcogenide glasses and films.", "g_per_cm3": 4.42}, "thermal_conductivity": {"method": "Calculated by the harmonic theory of Allen and Feldman, in r²SCAN+rVV10 without spin, by our plane-wave PAW DFT code. That relaxed the cell's atoms again at its volume, to 0.003 eV/Å, and found its force constants by perturbation theory, at 300 eV and Γ. They were interpolated to 4×4×4 wavevectors, with the long-ranged forces of the Born charges. A mode's diffusivity sums its couplings to the others by the heat flux, and we gave that sum's delta function a Gaussian's standard deviation of 0.39 meV, which is four spacings of the lower half of the modes. The modes have Bose–Einstein statistics, and the structure is frozen at every temperature. Anharmonicity, the long free paths of sound waves, any electrons' heat and a film's interfaces are left out.", "known_error": "It usually reads low, and it failed its check on changes. For about 35 chalcogenide glasses and films at room temperature, it gave a median of about 0.75 of the measured value, and 0.6 to 1.15 for eight in ten. Most bulk selenides read about 0.7, as did Ge₂Sb₂Te₅, the best-measured film, while one laboratory's films and two Te-rich glasses mostly read high. It followed the changes among bulk Ge–Ga–Se glasses, but among like tellurides it did worse than assuming none. Other temperatures are unchecked, and many such glasses soften or crystallise below 600 K.", "at_300_k_w_per_m_k": 0.152, "along_x_y_and_z_at_300_k_w_per_m_k": [0.116, 0.163, 0.176], "by_temperature_w_per_m_k": {"100 K": 0.135, "150 K": 0.144, "200 K": 0.148, "250 K": 0.15, "300 K": 0.152, "400 K": 0.153, "500 K": 0.153, "600 K": 0.154}}, "dielectric_response": {"method": "Perturbation theory in r²SCAN+rVV10 by our DFT code, on one shifted k-point, with the ions' part from the harmonic modes at Γ. One soft mode can dominate that part in a cell.", "known_error": "These weren't checked against measurements, and defect levels in a quenched cell's gap can inflate them. In 99 chalcogenide cells the electronic constant was a median 6% above that of a method in VASP, and the static one 9%. In this cell, the program warned that the k-points may be too few for this response.", "electronic_dielectric_constant": 8.87, "static_dielectric_constant": 14.0, "mean_born_charges_e": {"As": 1.8, "Se": -1.14}}, "run_times": ["r²SCAN+rVV10 relaxation, perturbation theory with a field and Allen–Feldman sums in our DFT code (98 atoms): 1,035 s on 16 vCPUs (AMD EPYC)."]}